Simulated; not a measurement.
{"formula": "K4MnMo4O15", "space_group": "P-3", "property": "orbital make-up of the electronic states", "method": {"name": "r²SCAN+U (U = 1.7 eV on Mn and 2.7 eV on Mo), with Löwdin's projections of the states", "program": "our DFT code", "known_error": "In our tests on eleven compounds of Cr to Ni, VASP's U, which acts on other orbitals than our DFT code's, gave the d states 1 to 9 points more of the valence edge, in one made the lowest empty state another band's, and moved the d states' centre up by up to 0.4 eV and the anion's p down by up to 0.6 in the five where those were compared, while another choice of orbitals often changes a share by 10 to 60% of itself."}, "notes": ["Our DFT code projects the states on free atoms' orbitals, made orthogonal by Löwdin's method, and our own script averages over energy, so counts and shares are approximate.", "A shell's centre is the mean energy of the middle 80% of its filled states, over all its element's atoms, and its marks are the means around their 10% and 90% points. Its count includes its share of the bonds, so a formally empty shell has one too.", "What a shell has below the lowest energy that is counted, as in the 2s bands of N, O and F, is left out, so its count can be short.", "Energies are from the valence-band top, and states are counted down to −12 eV, or −17 for K 3p. A shell may have gaps between its marks, so its centre is a mean and needn't be a level. Weight in a distant band can pull a mark far out, and the centre too.", "The U lowers the filled states of the shell that it acts on and raises the empty ones, so these figures depend on its size.", "The shares of the highest filled and the lowest empty state are means over any states that are degenerate with them. Those within 0.3 eV can differ, since a flatter band nearby can outweigh that state.", "The rest of the states lies in shells that aren't named, such as most elements' outer s, or in no orbital, as between the atoms. Most metals' empty p shells aren't projected on, so their neighbours' counts and shares take in part of that weight.", "The remaining notes are on the crystal's structure and ground state.", "In our tests on oxides of divalent Mn or Ni, the gap in r²SCAN with a U was mostly too narrow, by up to 1.8 eV.", "r²SCAN+U can choose the wrong magnetic order, or give one to a crystal that really has none."], "structure": {"cell": {"a": 10.374, "c": 8.169}, "sites": [["K", "1a", 0, 0, 0], ["K", "1b", 0, 0, 0.5], ["K", "6g", 0.0889, 0.3917, 0.1384], ["Mn", "2d", "1/3", "2/3", 0.464], ["Mo", "2d", "1/3", "2/3", 0.8599], ["Mo", "6g", 0.0178, 0.3406, 0.6391], ["O", "6g", 0.0085, 0.2172, 0.7916], ["O", "6g", 0.017, 0.2744, 0.4437], ["O", "6g", 0.1409, 0.6361, 0.3388], ["O", "6g", 0.1757, 0.6548, 0.9511], ["O", "6g", 0.1875, 0.519, 0.6622]], "relaxed_in": "r²SCAN+U (U = 1.7 eV on Mn and 2.7 eV on Mo)", "starting_structure": "a calculated one from the Materials Project"}, "values": {"filled_shells": {"K 3p": {"electrons_per_atom": 6.0, "centre_eV": -11.87, "lower_mark_eV": -12.2, "upper_mark_eV": -11.8}, "Mn 3d": {"electrons_per_atom": 5.1, "centre_eV": -1.88, "lower_mark_eV": -4.6, "upper_mark_eV": 0.0}, "Mo 4d": {"electrons_per_atom": 3.4, "centre_eV": -4.54, "lower_mark_eV": -5.5, "upper_mark_eV": -3.4}, "O 2p": {"electrons_per_atom": 4.8, "centre_eV": -2.92, "lower_mark_eV": -5.1, "upper_mark_eV": -1.4}}, "shares_within_0.3_eV_of_the_valence_band_top_percent": {"Mn 3d": 53, "O 2p": 39, "Mo 4d": 4, "the rest": 5}, "shares_within_0.3_eV_of_the_conduction_band_bottom_percent": {"Mo 4d": 59, "O 2p": 33, "Mn 3d": 1, "the rest": 8}, "shares_of_the_highest_filled_state_percent": {"Mn 3d": 51, "O 2p": 40, "Mo 4d": 4, "the rest": 5}, "shares_of_the_lowest_empty_state_percent": {"Mo 4d": 60, "O 2p": 29, "Mn 3d": 1, "the rest": 10}}, "ground_state": {"method": "r²SCAN+U", "program": "our DFT code", "energy_above_hull_meV_per_atom": 0, "magnetic_order": "antiferromagnetic"}, "notes_on_the_results": {"notes": ["The highest energy at which K 3p holds most of the states is −11.71 eV, and the next band begins 5.40 eV above that."]}, "run_times": {"this_property": ["Our DFT code, r²SCAN+U single point with density of states (48 atoms, 3×3×3 k-mesh, 7×7×7 k-mesh for the density of states, spin-polarised): 15 min on 16 vCPUs (Intel Xeon)."]}}